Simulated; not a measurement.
{"formula": "LaBiO4", "space_group": "C2/c", "property": "point defect", "of": {"defect": "interstitial Bi"}, "method": {"name": "r²SCAN supercell at one k-point, searched from several starting structures in PBEsol, relaxed in VASP, given its energies by single points in our DFT code, corrected for its size, and set against HSE06's band edges", "program": "VASP 6.6.1 for the supercells' structures, with our DFT code for their energies, our DFT code for the band edges and the permittivity, and pydefect 0.10.1 for the correction", "known_error": "This sort of defect wasn't checked systematically, but donors' levels deeper than 0.1 eV were 0.4 eV from measured ones on average, and anion vacancies' 0.6 eV; formation energies were 0.5 eV off for Schottky and Frenkel pairs, nearly all in halides, and a like calculation of neutral oxygen vacancies was 0.8 eV off. All those tests but the oxygen vacancies' had VASP's energies for the supercells, and not our DFT code's. The cells weren't relaxed again in our DFT code, which would usually change the energies only slightly."}, "notes": ["Charges from +5 to +1 were calculated, in a supercell of 60 atoms whose images lie 10.5 Å apart. There, at one mean-value k-point, away from Γ, VASP relaxed 20 defect structures with PBEsol, and then, with r²SCAN, the best at each charge that the defect held. A relaxation stops, often at its first step in the second functional, once it is predicted to gain under 4 meV more in the first or 8 meV in the second, and that gain is counted. One that runs out of steps may have up to 50 meV left. The size correction (after Kumagai and Oba) uses a static permittivity of 14 to 22 by axis.", "The remaining notes are on the crystal's structure and ground state.", "The gap in r²SCAN is typically 20 to 30% too narrow, by our tests."], "caution": "Some of these results are doubtful; see the notes after them.", "values": {"host_band_gap_eV": 2.45, "stable_charges": null, "transition_levels": [{"charges": "+3/+1", "above_valence_band_eV": null, "below_conduction_band_eV": null}], "formation_energy_with_fermi_level_at_valence_band_top_eV": {"+3": -2.0, "+2": null, "+1": 1.99}, "formation_energy_with_fermi_level_in_mid_gap_eV": 1.68, "growth_for_these_energies": {"chemical_potentials_from_elements_at_0_K_eV": {"Bi": -3.3}, "in_equilibrium_with": ["solid BiO₂ from the Materials Project"]}}, "structure": {"cell": {"a": 7.433, "b": 11.575, "c": 5.333, "beta": 128.98}, "sites": [["La", "4e", 0, 0.139, 0.25], ["Bi", "4e", 0, 0.5952, 0.25], ["O", "8f", 0.159, 0.2882, 0.6624], ["O", "8f", 0.2306, 0.4706, 0.2215]], "relaxed_in": "r²SCAN", "starting_structure": "a calculated one from the Open Quantum Materials Database"}, "ground_state": {"method": "r²SCAN", "program": "our DFT code", "energy_above_hull_meV_per_atom": 18, "magnetic_order": "none"}, "notes_on_the_results": {"notes": ["Aligned by the mean electrostatic potential, HSE06's valence-band top lies 0.79 eV below r²SCAN's, and its conduction-band bottom 0.27 eV above r²SCAN's, whose gap is 1.40 eV with the supercell's settings. These values leave out spin–orbit coupling, which widens the ground state's gap by 0.03 eV. Unless it is said below, a deep level stays put while those edges move, so its depth changes by that edge's shift.", "The formation energies and levels are from single points in our DFT code with r²SCAN, at the same k-point, on the structures that VASP relaxed: the perfect cell's and the defect's at charges of +5, +4, +3, +2 and +1. The elements' energies are our DFT code's too, as the chemical potentials are. The structures, the spins, the orbitals that decide which states count, the band masses and the relaxation that follows a capture are VASP's. So are r²SCAN's own gap and band edges above.", "At a charge of +3, it has 6 O at 2.12 to 2.53 Å. At a charge of +1, it has 4 O at 2.10 to 2.33 Å. At a charge of +5, it has 6 O at 2.05 to 2.17 Å.", "By these energies the crystal can't form from O₂ at 1000 K and 1 bar (−1.10 eV for O), so the growth that needs the least of that gas is taken, whether or not it is the best. From its element at 0 K, whatever else that would form, it costs 3.30 eV less.", "The following capture's numbers are only for information, and aren't settled, since the energy of one of its two charges isn't. At a charge of +4 the defect can capture a hole from the valence-band top, which frees 1.43 eV. The atoms then move, and give 1.09 eV to phonons, so the emission peaks at 0.34 eV. Of that relaxation, 0.24 eV is the correction for the cell's size, mostly for the ions' polarisation beyond it. The motion and its forces are only those within the cell. By the forces that set off that motion, the phonons' mean energy is 45 meV, and so the Huang–Rhys factor is 24. That makes the band 0.52 eV wide at half its height in the cold, and 0.62 eV at 300 K. The two states' parabolas cross 0.03 eV up, which is the classical barrier to capture without light. Any error in HSE06's gap passes into these energies. This capture is at the level (+5/+4), 1.43 eV above the valence-band top and 1.02 eV below the conduction-band bottom. That isn't among the levels above, since the state at a charge of +4 misses being stable by 0.30 eV where it comes nearest. In that state, with one unpaired electron and 81% of the atoms' spin on six O and one Bi, it has 6 O at 2.11 to 2.29 Å.", "At a charge of +5 at least one starting structure didn't settle, or rearranged the whole cell, and is left out. No run was made at a negative charge, since the search stops where PBEsol shows no level of the defect's own for more electrons, so such a state isn't ruled out. At a charge of +5 the correction for the cell's size is 4.4 eV. It takes the charge as a point, and hasn't been tested here at so high a charge, so what rests on that state is less sure than usual. No search was made for a distortion that traps its electron on the host's atoms, and one so light is taken to stay free.", "At a charge of +5, but for the move of the valence-band top to HSE06's, holes are bound hardly more deeply than in the perfect crystal, if at all, and may lie on the host. So that charge isn't counted. Whether a charge more positive than +3 is stable isn't known, since that turns on an energy that this method can't give. No charge more negative than +1 was calculated. The defect may rearrange again to take more carriers, so which of those are stable isn't known.", "These numbers aren't settled, and are only for information. With the Fermi level at the valence-band top, the formation energy came out at −4.27 eV at a charge of +5, −2.84 eV at +4 and 4.42 eV at 0. Counted from the valence-band top, the runs put the level (+5/+3) at 1.14 eV and the level (+1/0) at 2.43 eV.", "With the Fermi level near enough to the valence-band top its energy is below zero, so it would form until it had pushed the Fermi level back.", "The size correction reaches 2.0 eV, so the energy at a charge of +3 is less sure. Each charge's spin was chosen at a k-point that splits degenerate levels, and in PBEsol unless another came close there, so a higher one may be the true one. Only its likeliest places were calculated, so a lower one may have been missed. Only the nearest neighbours are listed, so longer bonds may be left out. In such a compound of Bi, HSE06's gap may be too wide as well as too narrow, and the levels' depths err with it. The edges' error also passes into the formation energies of charged states, and of those with a shallow or localised carrier.", "At some charges this defect may be lower with a carrier that traps itself beside it, since such a trap wasn't sought at every charge. So the values that this is likeliest to change aren't given, and the others are for the structures that were found.", "The remaining notes are on the crystal's structure and ground state.", "The crystal lies 18 meV per atom above another structure of this formula, one from our own calculations in space group P2_1/c."]}, "run_times": {"this_property": ["Our DFT code, r²SCAN single point, 7 runs: from 10 s (12 atoms, 48 k-points) to 52 s (61 atoms, 1 k-point, spin-polarised, charged cell) on 4 vCPUs, summing to 3.5 min.", "Our DFT code, HSE06 single point with band energies (12 atoms, 90 k-points, bands at 1 k-point): 98 s on 16 vCPUs (AMD EPYC).", "Our DFT code, r²SCAN single point with band energies (12 atoms, 128 k-points, bands at 4 k-points): 13 s on 4 vCPUs (AMD EPYC).", "Our DFT code, r²SCAN DFPT Γ-point phonons, permittivity and Born charges with their ground state (12 atoms, 90 k-points, further k-points of its own for the field's response): 91 s on 16 vCPUs (AMD EPYC).", "pydefect, finite-size charge corrections, 28 runs: 2 to 3 s each on 4 vCPUs (AMD EPYC), summing to 63 s.", "Its runs, timed or not, include those on the perfect crystal, and any on an element, but not those behind its hull of competing phases."]}}